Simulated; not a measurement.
{"formula": "CrNiP", "space_group": "Pnma", "property": "magnetocrystalline anisotropy and orbital moments", "method": {"name": "r²SCAN with spin–orbit coupling, in the projected form, by second variation, summed by tetrahedra, without the spins' canting", "program": "dft", "known_error": "On 20 ferromagnetic metals in our tests, given their measured structures and orders, it had the measured easy direction for 16 and the anisotropy constant within a factor of two for 10, but another order can reverse its sign. r²SCAN has no unique form for spins that can tilt. On 60 random magnets with small cells, in the DFT code but with smearing, older PAW data and coarser k-meshes, the spin–orbit part in its multicollinear form, which we trust less, differed from the projected form's by a median of 21%, and had the other sign for 6."}, "notes": ["The anisotropy field is 2K/M, the magnetic hardness is √(K/μ₀M²), and the bound on the energy product is for a coercivity as large as that field.", "The anisotropy is for 0 K, and includes the dipolar energy. We haven't tested the orbital moments against measurements.", "The remaining notes are on the crystal's structure and ground state.", "r²SCAN can give a metal moments that are too large, or that the real one lacks, and can choose the wrong order.", "r²SCAN's large moments on Cr made several metals' volumes over 5% too large in our tests."], "structure": {"cell": {"a": 5.942, "b": 3.518, "c": 6.795}, "sites": [["Cr", "4c", 0.0319, 0.25, 0.1711], ["Ni", "4c", 0.138, 0.25, 0.5629], ["P", "4c", 0.2581, 0.25, 0.873]], "relaxed_in": "r²SCAN", "starting_structure": "a calculated one from the Materials Project"}, "values": {"anisotropy_constant_MJ_per_m3": 0.028, "anisotropy_energy_meV_per_magnetic_atom": 0.0063, "easy_axis": "b", "hard_axis": "c", "direction_is_clear_of_the_k_point_error": true, "anisotropy_field_T": 0.072, "magnetic_hardness_parameter": 0.19, "bound_on_the_energy_product_kJ_per_m3": 53, "spin_magnetisation_T": 0.99, "orbital_moments_μB": {"spins along b": {"Cr": -0.006, "Ni": 0.003}, "spins along a": {"Cr": -0.006, "Ni": 0.002}}}, "measured": ["Measured: net moment 0.272 μB/atom (with 9.7% by weight of a second CrNiP phase, at 4.2 K, from an Arrott plot of magnetisation, on a polycrystal).", "Measured: saturation moment per atom 0.272 μB (polycrystal, 4.2 K, SQUID magnetometry)."], "ground_state": {"method": "r²SCAN", "program": "dft", "energy_above_hull_meV_per_atom": 0, "magnetic_order": "ferromagnetic"}, "notes_on_the_results": {"notes": ["Spin–orbit coupling is added to the collinear state by second variation. In r²SCAN the spin moments within atomic spheres are Cr 2.83, Ni 0.07, P −0.12 μB.", "The easiest direction is b. Spins along a cost 0.0063 meV per magnetic atom more, and along c, the hardest, 0.1028. The barrier between the first two is K = 0.028 MJ/m³, to within about 0.003 from the k-points and how they are summed.", "In meV per magnetic atom, the energy along a less that along b is made of +0.0026 from spin–orbit coupling in second variation with smearing, +0.0003 from removing the smearing and +0.0034 from the dipolar fields between the atoms (without a sample's shape). Half the change in each element's spin–orbit energy is Cr −0.0048, Ni +0.0036, P +0.0037. That splits what two elements cause together equally between them, and would add up to the first part if second order were exact.", "Orbital moments are means over a site's atoms, projected on orthogonalised (Löwdin) atomic orbitals, in second variation, and positive where parallel to the atom's spin.", "The dipolar part is summed over the spin density of the run without spin–orbit coupling. It leaves out each atom's field on itself, taking an atom to be all the points that lie nearest to it. With touching spheres as the atoms, it would be +0.0024 meV per magnetic atom, in place of +0.0034.", "In its projected form, r²SCAN sees the spin density only along the direction that is being tested, so a tilt of the spins away from that direction has no exchange field. Symmetry lets the spins cant when they lie along some of these directions. The projected form leaves out the energy of that canting, which can exceed the whole anisotropy, and reverse its sign.", "The finest k-mesh has 2,048 points. The directions' energies are summed on it by tetrahedra, which have no smearing but converge more slowly with the k-mesh. The density, the spin and orbital moments and the elements' shares have a Gaussian smearing of 0.1 eV. The PAW data and the cutoff, of 528 eV, are the defaults of the DFT code."]}, "run_times": {"this_property": ["r²SCAN single point (12 atoms, 256 k-points, spin-polarised): 46 s on 4 vCPUs (Intel Xeon).", "NumPy and SciPy, dipolar sum over the spin density: 10 s on 4 vCPUs (Intel Xeon).", "r²SCAN single point with force-theorem magnetic anisotropy, continued from the converged state (12 atoms, 256 k-points, 2,048-point k-mesh for the non-self-consistent bands, spin-polarised): 9.3 min on 4 vCPUs (Intel Xeon).", "Together these used 41 vCPU-minutes."]}}